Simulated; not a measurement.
{"film": "amorphous In–Ga–Zn oxide (In:Ga:Zn = 5:1:3)", "defect": "one H in an oxygen vacancy", "method": "Plane-wave PAW DFT in VASP 6.6.1, with the potentials In_d, Ga_d_GW, Zn, O and H, at 450 eV, in a periodic amorphous cell of about 72 metal atoms, made self-consistent at the one k-point (¼, ¼, ¼). Each run begins with a rough one in PBEsol, which in a charged cell gives a BRMIX warning, as it starts from neutral atoms. Every run is a single point at a structure that r²SCAN relaxed in our DFT code, in a cell that a learned potential had quenched. A defect's structure is a minimum from a search about one site. It needn't be the lowest there, nor its charge the stable one. The cell has one defect for about 100 O, and a uniform background cancels any charge. Its O are matched to the perfect film's by the least movement, which also names any vacant site, and a distance from the defect is from the nearest of that site and its H. r²SCAN and LAK are meta-GGAs, and HSE06 is a screened hybrid. A shift is a core electron's binding energy, as XPS sees it, less its element's mean in the perfect cell. An initial-state shift has no hole, and is that of the depth of r²SCAN's 1s level, for the metals too. A shift with the hole comes from the cost in total energy of taking an electron from one atom's O 1s, In 3d, Ga 2p or Zn 2p shell and out of the cell, while the valence electrons relax, without spin, and the atoms and the other core electrons are held. That cost less the 1s level's depth is set against its mean over eight O, or two atoms of that metal, drawn at random from the perfect cell, and the difference is added to the initial-state shift. A defect's cell is aligned with the perfect one on the levels of the half of the atoms that lie furthest from the defect. The atoms described are any hydroxyl's O, the nearest metal to any H on metal and, where electrons are trapped, the nearby metal or pair of metals whose spheres gain most s electrons in r²SCAN. Beside an H, those must also match the metals that hold the electrons in our DFT code. If that leaves no O or no metal, the most changed one is added, which is that within 4 Å whose 1s level the defect moves most, up or down. In, Ga and Zn count as bonded to O within 2.65, 2.35 and 2.5 Å, and to H within 2.45, 2.2 and 2.25, and H to O within 1.3.", "film's_making": "The film is modelled by 6 cubic, periodic and stoichiometric cells of 168 atoms, with no surface and no hydrogen of their own. A learned potential cooled each from a melt, at 10 K/ps from 1,900 to 700 K, at no pressure. 2 more of this film's cells were dropped for beginning to crystallise. r²SCAN relaxed the cells to zero pressure, though a cube keeps a shear stress of about 1 GPa, and aged them: it put a vacancy (neutral, and +2) or a proton at each O, or a hydride beside each metal atom, relaxed, undid that and relaxed again, and kept any form that was over 0.04 eV lower with no O–O or metal–metal bond. A wider search can still find lower ones. A sputtered or ALD film isn't made so, and its structure may differ.", "known_errors": "An initial-state shift can have the wrong sign beside a defect: in our first 450 or so defects, r²SCAN's hole added 0.4 to 1.0 eV at a hydroxyl, and took 0.3 to 1.0 eV from a metal with trapped electrons, 0.2 ± 0.1 from a hydride's metal and 0.1 ± 0.2 from an O beside a vacancy. Beside a charged defect that was alone, with no free carriers, the shifts would be roughly 0.2 eV higher for each positive charge and lower for each negative one, which can be 100% of them, and that isn't added. The few drawn atoms leave the zero of the shifts with a hole unsure by about 0.04 eV, or 8% of a shift of 0.5 eV. In five defects' cells, a cutoff of 600 eV or four k-points moved r²SCAN's shifts by at most 0.01 eV, or 2% of their mean size. Between gases, such shifts were within about 5% of those of PySCF with all electrons, though each metal had only two or three gases. No larger cell was tried, and no second code has repeated a film.", "lab_check": "Against hydroxyls' measured O 1s shifts in eight crystalline hydroxides and oxyhydroxides, r²SCAN's were 14% (0.16 eV) off on average, mostly too small, which passes our bar of 25%. LAK's and HSE06's were 12% off. In amorphous InGaZnO₄, ZnGa₂O₄ and ZnAl₂O₄, seven separations of O 1s from a metal's line, less the same in that metal's own oxide, were 92% (0.23 eV) off in r²SCAN, which misses that bar, though the sources themselves scatter by 0.1 to 0.3 eV. The shifts of metal–metal bonds in GaSe and InSe had the right sign and were 33% too small, but are too few for a test. No shift at a vacancy or a hydride was checked.", "series": "XPS shifts: single H atoms in oxygen vacancies in amorphous In–Ga–Zn oxide (In:Ga:Zn = 5:1:3)", "cell": {"name": "cell 2, site 135", "atoms_with_no_defect": "In40 Ga8 Zn24 O96", "side_Å": 12.97, "film's_density_g/cm³": 6.31}, "charge": "+1", "hydrogen_is": "H on metal", "metals_about_the_vacant_site_in_the_perfect_film": "In3Zn", "atoms_within_4_Å_of_the_defect_or_described_below,_by_their_numbers_in_this_cell,_xyz_in_Å": "the vacant site: 3.20 0.60 -1.69; H 167: 0.00 0.00 0.00; O 126: 2.44 0.51 -0.44; Zn 68: 2.48 1.84 -2.28; O 154: 4.40 1.23 -2.54; In 1: 0.27 -0.88 1.65; In 31: 1.02 -0.71 -1.47; In 32: 4.47 -0.84 -2.44; In 15: 1.07 1.99 0.45; O 134: 0.20 1.24 2.24; O 123: -0.77 -1.78 -1.74; O 82: -2.02 -1.34 0.98; O 86: -0.63 2.45 -0.69; O 112: 0.84 0.78 -2.94; O 75: 2.44 -1.95 -2.37; O 135: 1.21 -2.48 0.45; Zn 71: -2.48 -1.24 -0.87; Zn 69: 5.97 1.64 -1.36; In 27: 3.75 0.65 1.26; O 111: 2.00 3.34 -0.99; O 105: -2.73 0.66 -1.52; O 120: 2.82 2.89 -3.95; In 16: -1.11 1.66 -2.63; O 161: 4.84 -2.20 -0.87; O 110: 5.68 1.16 0.50; O 79: 2.29 -0.28 2.68; O 91: 5.12 3.62 -1.33; O 119: -6.38 -0.56 -2.23; In 26: 4.77 3.40 -3.41; Zn 66: 2.98 -2.92 -0.75; Zn 65: 3.65 3.92 0.04; O 163: 4.33 -1.89 -4.29; In 29: -0.11 -3.69 -0.83; O 85: -0.49 -1.83 3.29; O 156: 2.78 2.52 1.56; In 14: -1.47 2.34 2.82", "atoms": [{"line": "O 1s of atom 79", "is": "the most changed O within 4 Å", "neighbours_(and_how_many_O_each_metal_has)": "Ga at 1.89 Å (4 O), Zn at 2.02 Å (4 O), In at 2.24 Å (6 O), In at 2.35 Å (5 O)", "from_the_defect_Å": 3.54, "in_the_perfect_film": "Ga at 1.83 Å (4 O), Zn at 1.92 Å (4 O), In at 2.12 Å (5 O)", "moved_from_there_Å": 0.41, "initial-state_shift_in_r²SCAN_eV": 0.09, "of_which_the_change_from_the_perfect_film_eV": 0.73, "shift_with_the_hole_eV": {"r²SCAN": 0.09, "LAK": 0.1, "HSE06": 0.08}}, {"line": "In 3d of atom 1", "is": "the nearest metal to an H on metal", "neighbours": "O at 2.04, 2.20, 2.21, 2.35 and 2.43 Å; H at 1.89 Å; nearest metal Zn at 3.18 Å", "from_the_defect_Å": 1.89, "in_the_perfect_film": "O at 2.05, 2.11, 2.12, 2.17 and 2.29 Å; nearest metal Zn at 3.11 Å", "moved_from_there_Å": 0.35, "initial-state_shift_in_r²SCAN_eV": 0.36, "of_which_the_change_from_the_perfect_film_eV": 0.43, "shift_with_the_hole_eV": {"r²SCAN": 0.15, "LAK": 0.2, "HSE06": 0.13}}], "other_atoms_within_4_Å": {"columns": "the atom (and its neighbours), its distance from the defect in Å, its initial-state shift in r²SCAN, and the change in that from the perfect film, in eV", "rows": ["O 126 (In3Zn, was In4) 1.46 -0.06 -0.30", "Zn 68 (5 O, was 4 O) 1.55 -0.32 -0.19", "O 154 (In2Zn2, was In3Zn) 1.59 -0.25 0.05", "In 31 (5 O and 1 H, was 5 O) 1.93 0.19 0.15", "In 32 (5 O) 2.07 0.09 0.21", "In 15 (5 O and 1 H, was 5 O) 2.31 -0.02 0.01", "O 134 (In3Zn) 2.57 0.19 0.09", "O 123 (In3Zn) 2.60 0.31 0.43", "O 82 (In2Zn2, was InZn2) 2.61 -0.18 0.17", "O 86 (In3) 2.62 -0.55 -0.19", "O 112 (In3Zn) 2.68 0.09 -0.07", "O 75 (In3Zn, was In2Zn) 2.75 0.51 0.58", "O 135 (In3Zn2, was In2Zn2) 2.80 0.42 0.42", "Zn 71 (4 O) 2.91 -0.04 0.13", "Zn 69 (5 O, was 4 O) 2.98 -0.35 -0.48", "In 27 (6 O) 3.01 0.00 -0.23", "O 111 (In2Zn2) 3.07 -0.30 -0.28", "O 105 (In3Zn) 3.19 0.33 -0.01", "O 120 (In3Zn) 3.24 -0.20 -0.23", "In 16 (6 O) 3.30 0.27 0.02", "O 161 (In2Zn2, was In3Zn) 3.35 -0.55 -0.29", "O 110 (In2Zn2) 3.36 0.05 -0.02", "O 91 (InZn3) 3.59 -0.12 -0.35", "O 119 (In3Zn, was In3) 3.63 -0.34 -0.09", "In 26 (6 O) 3.64 0.09 -0.02", "Zn 66 (5 O, was 4 O) 3.66 0.20 -0.05", "Zn 65 (5 O) 3.77 -0.44 -0.13", "O 163 (In3Zn) 3.78 0.46 0.04", "In 29 (5 O) 3.78 0.16 0.53", "O 85 (In2Ga) 3.79 -0.15 0.09", "O 156 (In3Zn) 3.80 -0.32 -0.17", "In 14 (5 O) 3.95 -0.22 0.02"]}, "initial-state_shifts_in_r²SCAN_of_the_cell's_95_O": {"mean_change_from_the_perfect_film_of_the_20_within_4_Å_eV": 0.03, "greatest_eV": {"here": 1.02, "at_the_same_sites_in_the_perfect_film": 1.08}, "number_over_+0.8_eV": {"here": 1, "at_the_same_sites_in_the_perfect_film": 2}}, "rough_addition_to_the_shifts_beside_the_defect_if_it_were_alone,_with_no_background_or_free_carriers,_as_a_point_charge_in_the_film's_calculated_static_permittivity_eV": 0.18, "mean_seconds_for_one_hole_on_16_vCPUs,_with_the_last_two_starting_from_r²SCAN's_orbitals": {"the start in PBEsol": 228, "r²SCAN": 433, "LAK": 556, "HSE06": 2297}, "run_times": ["r²SCAN ground state, with core levels and field gradients, in VASP, 2 runs (168 atoms): 547 to 593 s each on 16 vCPUs (Intel Xeon).", "single points with a core hole in r²SCAN, then LAK, then HSE06, in VASP, 2 runs (168 atoms): 3,450 to 3,579 s each on 16 vCPUs (Intel Xeon).", "LAK ground state, with core levels and field gradients, in VASP (168 atoms): 963 s on 16 vCPUs (AMD EPYC).", "HSE06 ground state, with core levels and field gradients, in VASP (168 atoms): 2,592 s on 16 vCPUs (Intel Xeon)."]}